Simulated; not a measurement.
{"material": "amorphous Sc₂Si₂O₇ on GaAs", "family": "amorphous insulators on silicon, germanium and other cubic channels", "design": {"channel": "GaAs", "host": "Si", "guest": "Sc", "share": 0.5, "nitrogen": 0}, "what": "one periodic stack of amorphous Sc₂Si₂O₇ and GaAs(001), with two interfaces", "formula": "Ga48Sc26As40O103Si26", "method": "A stack is periodic, with two abrupt interfaces on GaAs(001), and has no native oxide, interlayer, hydrogen or fixed charge. Both of the channel's faces end in Ga. The insulator has just enough extra anions to take the electrons of the faces' cut bonds. The insulator was melted and quenched between the faces by the learned potential PET-MAD, with every mass set to 25 u, under restraints that keep the channel whole, its back bonds free of anions, the anions apart and the film unpolarised. Then r²SCAN relaxed it for up to about eight steps at one k-point, with the channel's inner planes held, and lined up the two sides by the potentials at their atoms. The insulator's edges are medians over 6 cells of the glass alone, which PET-MAD quenched and r²SCAN relaxed. They are from PBE0 with 1/ε∞ of exact exchange, in one snapshot of PET-MAD's zero-point and 300 K vibrations. The channel's edges are HSE06's at r²SCAN's lattice, with the valence edge raised as spin–orbit coupling raises r²SCAN's. The code is our DFT code, but for the channel's lattice and spin–orbit shift and the glass's ε∞, which are VASP's.", "check_against_measurements": {"summary": "This method failed its check, against internal photoemission from one group on 12 channels and photoemission from seven groups on silicon. Between channels, a change in the insulator's conduction edge over the channel's valence edge was 0.68 eV off (root mean square), where 0.5 was allowed and predicting no change gives 0.70. A change of insulator was 0.69 eV off for electrons, against 0.64, and 0.87 for holes, against 0.92. Without silica, both were about twice as far off as predicting no change. Against internal photoemission, the conduction edges of insulators other than silica lay 0.5 eV too low on silicon, on average, and 0.5 eV too high on germanium. Barriers for holes were 0.7 eV too high on average, and Al₂O₃'s and HfO₂'s on silicon 0.9 to 2.3 eV too high. Nine of the alloy channels weren't compared, SiGe among them. The channel's gap, which the barrier for electrons subtracts, is unchecked, as are the density, the permittivity and the bonds.", "properties": {}}, "caveats": ["The potential feels no long-range field, and it sets where the ions near the interface end up, and so the interface's dipole. Melting eight pairs again in r²SCAN moved their mean barriers by up to 0.7 eV, and the standard errors leave that out.", "A stack has a gap if r²SCAN gives it over 0.3 eV at its one k-point. The others are averaged in, and the mean is unsound if they are the majority.", "By our own rule, a cell is partly crystallised if its cations' strongest Bragg peak is over half a perfect crystal's. Glassy ones have 0.15 to 0.4 of it, and some lie between.", "The hybrid's gaps of these glasses can miss those of real films by about 2 eV either way. Silica's is 9.9 eV against a measured 8.9 (Afanas'ev and Stesmans, 2000)."], "this_stack": {"electron_barrier_ev": 2.22, "hole_barrier_ev": 4.013, "r2scan_gap_at_one_k_point_ev": 1.735}, "mean_of_all_stacks": {"electron_barrier_ev": 2.485, "hole_barrier_ev": 3.744, "percent_with_a_gap": 100.0}, "partly_crystallised": false, "strongest_bragg_peak_of_the_cations": 0.196, "mean_atom_of_the_channel_faces": {"bonds_to_insulator_anions": 1.875, "bonds_to_insulator_cations": 0.062, "bonds_along_the_face": 0.0, "share_with_under_four_bonds": 0.125}, "largest_force_left_ev_angstrom": 0.028, "quench_ps": 14.1, "structure_from_learned_potential": {"lattice_angstrom": [[11.336, 0.0, 0.0], [0.0, 11.336, 0.0], [0.0, 0.0, 32.828]], "sites_fractional": [["Ga", 0.0197, 0.0203, 0.4279], ["Ga", 0.2175, 0.2153, 0.4239], ["Ga", 0.9806, 0.4877, 0.4294], ["Ga", 0.2729, 0.756, 0.4393], ["Ga", 0.4715, 0.9775, 0.4424], ["Ga", 0.7987, 0.2688, 0.4352], ["Ga", 0.5486, 0.5362, 0.4361], ["Ga", 0.7337, 0.7349, 0.4161], ["As", 0.126, 0.3774, 0.3881], ["As", 0.3819, 0.1192, 0.3921], ["As", 0.1305, 0.867, 0.3926], ["As", 0.3842, 0.6231, 0.3935], ["As", 0.6351, 0.3726, 0.3951], ["As", 0.8863, 0.1334, 0.3848], ["As", 0.619, 0.8939, 0.3906], ["As", 0.8812, 0.6227, 0.3828], ["Ga", 0.0055, 0.2548, 0.3427], ["Ga", 0.2505, 0.9962, 0.3474], ["Ga", 0.006, 0.7554, 0.345], ["Ga", 0.2574, 0.5037, 0.3473], ["Ga", 0.5044, 0.2548, 0.3487], ["Ga", 0.7532, 0.0064, 0.3458], ["Ga", 0.4993, 0.7538, 0.3473], ["Ga", 0.7456, 0.4948, 0.3455], ["As", 0.125, 0.125, 0.3022], ["As", 0.375, 0.375, 0.3022], ["As", 0.125, 0.625, 0.3022], ["As", 0.375, 0.875, 0.3022], ["As", 0.625, 0.125, 0.3022], ["As", 0.875, 0.375, 0.3022], ["As", 0.625, 0.625, 0.3022], ["As", 0.875, 0.875, 0.3022], ["Ga", 0.0, 0.0, 0.259], ["Ga", 0.25, 0.25, 0.259], ["Ga", 0.0, 0.5, 0.259], ["Ga", 0.25, 0.75, 0.259], ["Ga", 0.5, 0.0, 0.259], ["Ga", 0.75, 0.25, 0.259], ["Ga", 0.5, 0.5, 0.259], ["Ga", 0.75, 0.75, 0.259], ["As", 0.125, 0.375, 0.2158], ["As", 0.375, 0.125, 0.2158], ["As", 0.125, 0.875, 0.2158], ["As", 0.375, 0.625, 0.2158], ["As", 0.625, 0.375, 0.2158], ["As", 0.875, 0.125, 0.2158], ["As", 0.625, 0.875, 0.2158], ["As", 0.875, 0.625, 0.2158], ["Ga", 0.0, 0.25, 0.1727], ["Ga", 0.25, 0.0, 0.1727], ["Ga", 0.0, 0.75, 0.1727], ["Ga", 0.25, 0.5, 0.1727], ["Ga", 0.5, 0.25, 0.1727], ["Ga", 0.75, 0.0, 0.1727], ["Ga", 0.5, 0.75, 0.1727], ["Ga", 0.75, 0.5, 0.1727], ["As", 0.125, 0.125, 0.1295], ["As", 0.375, 0.375, 0.1295], ["As", 0.125, 0.625, 0.1295], ["As", 0.375, 0.875, 0.1295], ["As", 0.625, 0.125, 0.1295], ["As", 0.875, 0.375, 0.1295], ["As", 0.625, 0.625, 0.1295], ["As", 0.875, 0.875, 0.1295], ["Ga", 0.0021, 0.0017, 0.0853], ["Ga", 0.2493, 0.2489, 0.0864], ["Ga", 0.0002, 0.5045, 0.0855], ["Ga", 0.2491, 0.7467, 0.0846], ["Ga", 0.5023, 0.0023, 0.0876], ["Ga", 0.7507, 0.2453, 0.086], ["Ga", 0.5016, 0.5027, 0.0858], ["Ga", 0.7556, 0.7439, 0.0866], ["As", 0.1272, 0.3795, 0.0427], ["As", 0.3818, 0.1285, 0.0452], ["As", 0.1211, 0.8719, 0.0424], ["As", 0.3769, 0.6226, 0.0388], ["As", 0.6315, 0.3773, 0.0463], ["As", 0.8776, 0.1246, 0.0388], ["As", 0.6395, 0.8814, 0.0469], ["As", 0.8762, 0.6239, 0.0398], ["Ga", 0.9746, 0.2861, 0.0007], ["Ga", 0.2664, 0.9896, 0.0066], ["Ga", 0.99, 0.7597, 0.9952], ["Ga", 0.28, 0.4625, 0.9968], ["Ga", 0.4937, 0.2724, 0.0036], ["Ga", 0.7817, 0.9685, 0.9969], ["Ga", 0.5024, 0.7717, 0.0064], ["Ga", 0.7619, 0.4794, 0.9987], ["O", 0.8445, 0.1441, 0.6927], ["Si", 0.7208, 0.5681, 0.6715], ["O", 0.0205, 0.0581, 0.6233], ["O", 0.9237, 0.9716, 0.4683], ["Sc", 0.1241, 0.0739, 0.79], ["Sc", 0.1983, 0.4534, 0.8201], ["Si", 0.1368, 0.153, 0.9345], ["O", 0.9859, 0.9854, 0.7572], ["Sc", 0.7151, 0.3124, 0.8607], ["O", 0.4688, 0.3551, 0.5397], ["O", 0.756, 0.9718, 0.5199], ["O", 0.1104, 0.6828, 0.9663], ["O", 0.616, 0.889, 0.8759], ["O", 0.5721, 0.817, 0.9555], ["O", 0.0204, 0.3645, 0.7181], ["O", 0.2082, 0.7111, 0.5743], ["O", 0.6536, 0.5776, 0.7148], ["O", 0.2272, 0.1481, 0.6397], ["O", 0.1113, 0.383, 0.8757], ["Si", 0.2894, 0.8231, 0.6586], ["O", 0.8685, 0.8477, 0.9691], ["O", 0.1903, 0.0418, 0.5655], ["Si", 0.1254, 0.3059, 0.7432], ["Sc", 0.8811, 0.905, 0.8137], ["O", 0.2099, 0.7036, 0.6522], ["O", 0.6554, 0.5399, 0.9638], ["Sc", 0.8928, 0.6784, 0.5731], ["O", 0.4566, 0.1482, 0.5727], ["O", 0.9719, 0.7724, 0.7877], ["Sc", 0.712, 0.4936, 0.7644], ["O", 0.8034, 0.8396, 0.5846], ["O", 0.289, 0.131, 0.8017], ["Si", 0.5964, 0.5637, 0.9204], ["O", 0.4181, 0.7906, 0.767], ["O", 0.2041, 0.4736, 0.9406], ["O", 0.6021, 0.2066, 0.9698], ["O", 0.5259, 0.0858, 0.8003], ["O", 0.7226, 0.3066, 0.5827], ["O", 0.0676, 0.2726, 0.566], ["Si", 0.459, 0.8964, 0.9406], ["O", 0.7899, 0.0721, 0.5921], ["Si", 0.2741, 0.2822, 0.6397], ["O", 0.4576, 0.6104, 0.9294], ["Si", 0.3828, 0.6896, 0.8962], ["O", 0.3821, 0.886, 0.984], ["O", 0.3974, 0.8139, 0.5433], ["O", 0.8911, 0.3838, 0.456], ["O", 0.5117, 0.0314, 0.4919], ["O", 0.3821, 0.5786, 0.5518], ["O", 0.9922, 0.0616, 0.8299], ["O", 0.219, 0.9253, 0.6343], ["Si", 0.7179, 0.0783, 0.6854], ["O", 0.8779, 0.3925, 0.9713], ["O", 0.1727, 0.3792, 0.6454], ["Sc", 0.7815, 0.3227, 0.676], ["O", 0.6322, 0.1655, 0.8904], ["O", 0.8338, 0.9912, 0.8739], ["O", 0.9401, 0.1196, 0.53], ["Sc", 0.9107, 0.9121, 0.6327], ["O", 0.7142, 0.0138, 0.9471], ["O", 0.3302, 0.4166, 0.8686], ["O", 0.7023, 0.8979, 0.8006], ["O", 0.3824, 0.8304, 0.9062], ["O", 0.4461, 0.2362, 0.7485], ["O", 0.6526, 0.07, 0.7292], ["Si", 0.4887, 0.4954, 0.5337], ["Sc", 0.605, 0.8218, 0.6548], ["O", 0.6525, 0.1798, 0.6571], ["O", 0.2003, 0.9063, 0.7765], ["Sc", 0.6349, 0.7413, 0.8415], ["O", 0.3878, 0.3633, 0.9776], ["O", 0.354, 0.5202, 0.795], ["O", 0.2581, 0.8426, 0.708], ["Sc", 0.1222, 0.1506, 0.5231], ["Sc", 0.4498, 0.9786, 0.5414], ["O", 0.8277, 0.7616, 0.855], ["O", 0.0479, 0.6434, 0.7326], ["O", 0.6044, 0.515, 0.5627], ["Si", 0.6086, 0.1094, 0.9353], ["O", 0.6578, 0.6455, 0.4506], ["Si", 0.9375, 0.0957, 0.8744], ["Sc", 0.9541, 0.3777, 0.9096], ["Si", 0.3785, 0.2545, 0.5526], ["O", 0.7151, 0.6872, 0.6454], ["O", 0.9963, 0.9014, 0.6852], ["O", 0.5978, 0.819, 0.712], ["O", 0.0756, 0.5926, 0.4556], ["O", 0.7407, 0.1763, 0.8179], ["O", 0.5906, 0.4525, 0.8884], ["O", 0.825, 0.5227, 0.5815], ["Sc", 0.9173, 0.2087, 0.5882], ["O", 0.125, 0.1622, 0.7342], ["O", 0.4906, 0.5167, 0.4864], ["Si", 0.3145, 0.7027, 0.5414], ["Sc", 0.1485, 0.4193, 0.5789], ["O", 0.2518, 0.3595, 0.7296], ["O", 0.4853, 0.0334, 0.932], ["O", 0.9969, 0.6766, 0.5269], ["Si", 0.3882, 0.3416, 0.7177], ["Si", 0.7063, 0.4506, 0.5897], ["O", 0.883, 0.2255, 0.8844], ["O", 0.0118, 0.5756, 0.9047], ["Sc", 0.4622, 0.6095, 0.7553], ["O", 0.2445, 0.2353, 0.916], ["O", 0.1876, 0.0646, 0.9669], ["Si", 0.1367, 0.6059, 0.9264], ["O", 0.0646, 0.5761, 0.815], ["Sc", 0.9069, 0.5987, 0.8545], ["O", 0.4259, 0.8163, 0.6492], ["Sc", 0.5795, 0.9224, 0.7554], ["Si", 0.1249, 0.6881, 0.6129], ["Si", 0.3199, 0.8818, 0.7512], ["O", 0.4574, 0.6669, 0.8549], ["O", 0.7383, 0.9545, 0.6615], ["O", 0.3968, 0.0044, 0.7441], ["O", 0.7709, 0.1618, 0.4754], ["O", 0.0075, 0.7714, 0.6122], ["Si", 0.9881, 0.6301, 0.7765], ["O", 0.1455, 0.4962, 0.527], ["Si", 0.8487, 0.0607, 0.4967], ["Sc", 0.6439, 0.2256, 0.7715], ["O", 0.5989, 0.9676, 0.5811], ["Sc", 0.9981, 0.0708, 0.7043], ["O", 0.5939, 0.6042, 0.7966], ["O", 0.0537, 0.0773, 0.9035], ["O", 0.12, 0.3197, 0.792], ["O", 0.6726, 0.456, 0.6403], ["Sc", 0.7474, 0.8448, 0.9131], ["O", 0.7274, 0.3359, 0.7343], ["O", 0.6182, 0.3738, 0.8094], ["O", 0.4598, 0.4598, 0.7227], ["Sc", 0.4841, 0.4864, 0.8371], ["O", 0.2321, 0.6945, 0.4976], ["O", 0.922, 0.3173, 0.6379], ["O", 0.3552, 0.8782, 0.4576], ["O", 0.0654, 0.5571, 0.612], ["Sc", 0.0138, 0.4488, 0.6657], ["O", 0.3093, 0.3182, 0.5921], ["O", 0.8355, 0.4472, 0.8705], ["Sc", 0.0658, 0.8273, 0.7356], ["Si", 0.4047, 0.1196, 0.7759], ["O", 0.8602, 0.5694, 0.7868], ["O", 0.0464, 0.2549, 0.9512], ["Si", 0.7368, 0.9554, 0.5675], ["O", 0.2412, 0.6553, 0.8964], ["O", 0.2859, 0.2203, 0.5184], ["Sc", 0.655, 0.0397, 0.8448], ["Si", 0.2338, 0.3713, 0.9013], ["O", 0.3852, 0.2916, 0.6706], ["O", 0.8483, 0.5069, 0.6818], ["Si", 0.1032, 0.6118, 0.5029], ["Sc", 0.6254, 0.1616, 0.5969], ["O", 0.1221, 0.1278, 0.4576], ["Si", 0.1646, 0.0428, 0.6134], ["O", 0.6744, 0.6686, 0.8981]]}, "structure_after_r2scan": {"lattice_angstrom": [[11.336, 0.0, 0.0], [0.0, 11.336, 0.0], [0.0, 0.0, 32.828]], "sites_fractional": [["Ga", 0.0147, 0.0203, 0.4262], ["Ga", 0.2151, 0.2158, 0.4245], ["Ga", 0.9754, 0.4832, 0.4279], ["Ga", 0.2682, 0.7583, 0.4383], ["Ga", 0.4679, 0.9778, 0.4403], ["Ga", 0.7912, 0.267, 0.4333], ["Ga", 0.5402, 0.5298, 0.4347], ["Ga", 0.7256, 0.73, 0.4182], ["As", 0.1253, 0.3771, 0.388], ["As", 0.3774, 0.1199, 0.3913], ["As", 0.1278, 0.8674, 0.3922], ["As", 0.38, 0.6234, 0.3932], ["As", 0.6317, 0.3717, 0.3936], ["As", 0.8834, 0.1337, 0.3834], ["As", 0.6184, 0.8914, 0.3909], ["As", 0.8748, 0.6228, 0.3836], ["Ga", 0.0057, 0.2547, 0.3425], ["Ga", 0.2488, 0.996, 0.3469], ["Ga", 0.003, 0.7529, 0.3453], ["Ga", 0.256, 0.5034, 0.3469], ["Ga", 0.5026, 0.2534, 0.3479], ["Ga", 0.7519, 0.0041, 0.3456], ["Ga", 0.4988, 0.7528, 0.3474], ["Ga", 0.7438, 0.4937, 0.3451], ["As", 0.125, 0.125, 0.3022], ["As", 0.375, 0.375, 0.3022], ["As", 0.125, 0.625, 0.3022], ["As", 0.375, 0.875, 0.3022], ["As", 0.625, 0.125, 0.3022], ["As", 0.875, 0.375, 0.3022], ["As", 0.625, 0.625, 0.3022], ["As", 0.875, 0.875, 0.3022], ["Ga", 0.0, 0.0, 0.259], ["Ga", 0.25, 0.25, 0.259], ["Ga", 0.0, 0.5, 0.259], ["Ga", 0.25, 0.75, 0.259], ["Ga", 0.5, 0.0, 0.259], ["Ga", 0.75, 0.25, 0.259], ["Ga", 0.5, 0.5, 0.259], ["Ga", 0.75, 0.75, 0.259], ["As", 0.125, 0.375, 0.2158], ["As", 0.375, 0.125, 0.2158], ["As", 0.125, 0.875, 0.2158], ["As", 0.375, 0.625, 0.2158], ["As", 0.625, 0.375, 0.2158], ["As", 0.875, 0.125, 0.2158], ["As", 0.625, 0.875, 0.2158], ["As", 0.875, 0.625, 0.2158], ["Ga", 0.0, 0.25, 0.1727], ["Ga", 0.25, 0.0, 0.1727], ["Ga", 0.0, 0.75, 0.1727], ["Ga", 0.25, 0.5, 0.1727], ["Ga", 0.5, 0.25, 0.1727], ["Ga", 0.75, 0.0, 0.1727], ["Ga", 0.5, 0.75, 0.1727], ["Ga", 0.75, 0.5, 0.1727], ["As", 0.125, 0.125, 0.1295], ["As", 0.375, 0.375, 0.1295], ["As", 0.125, 0.625, 0.1295], ["As", 0.375, 0.875, 0.1295], ["As", 0.625, 0.125, 0.1295], ["As", 0.875, 0.375, 0.1295], ["As", 0.625, 0.625, 0.1295], ["As", 0.875, 0.875, 0.1295], ["Ga", 0.0002, 0.0015, 0.0853], ["Ga", 0.2476, 0.2494, 0.0863], ["Ga", 0.9982, 0.5052, 0.0853], ["Ga", 0.2475, 0.7466, 0.0845], ["Ga", 0.4998, 0.0039, 0.0874], ["Ga", 0.7494, 0.2451, 0.0861], ["Ga", 0.4997, 0.5027, 0.0861], ["Ga", 0.7539, 0.745, 0.0866], ["As", 0.1218, 0.3772, 0.0421], ["As", 0.3755, 0.1266, 0.0442], ["As", 0.115, 0.8685, 0.0421], ["As", 0.3724, 0.6191, 0.0384], ["As", 0.6253, 0.374, 0.0461], ["As", 0.8723, 0.1214, 0.0384], ["As", 0.6355, 0.8812, 0.0465], ["As", 0.8695, 0.6214, 0.0393], ["Ga", 0.9674, 0.283, 0.0011], ["Ga", 0.2578, 0.9869, 0.0062], ["Ga", 0.9809, 0.7573, 0.9949], ["Ga", 0.2731, 0.4595, 0.9966], ["Ga", 0.4854, 0.2711, 0.0031], ["Ga", 0.7743, 0.966, 0.996], ["Ga", 0.4978, 0.7689, 0.0074], ["Ga", 0.753, 0.4765, 0.9984], ["O", 0.8151, 0.1349, 0.6912], ["Si", 0.6992, 0.5586, 0.6684], ["O", 0.9991, 0.0489, 0.6169], ["O", 0.9138, 0.9687, 0.4648], ["Sc", 0.0997, 0.0618, 0.7903], ["Sc", 0.1722, 0.4534, 0.8215], ["Si", 0.1214, 0.1431, 0.9337], ["O", 0.959, 0.9798, 0.7566], ["Sc", 0.6969, 0.3049, 0.8598], ["O", 0.457, 0.3504, 0.5454], ["O", 0.7452, 0.964, 0.5159], ["O", 0.0979, 0.6777, 0.9652], ["O", 0.5969, 0.8809, 0.8758], ["O", 0.5628, 0.8102, 0.9548], ["O", 0.9927, 0.351, 0.7156], ["O", 0.1974, 0.6925, 0.5745], ["O", 0.6301, 0.5657, 0.7112], ["O", 0.2004, 0.1403, 0.6391], ["O", 0.0929, 0.3757, 0.8758], ["Si", 0.2647, 0.8218, 0.6574], ["O", 0.8575, 0.8436, 0.968], ["O", 0.1761, 0.0453, 0.5624], ["Si", 0.0975, 0.3018, 0.7433], ["Sc", 0.8547, 0.8983, 0.8141], ["O", 0.1863, 0.7012, 0.652], ["O", 0.6447, 0.5301, 0.9622], ["Sc", 0.8758, 0.6729, 0.5699], ["O", 0.4325, 0.1394, 0.5705], ["O", 0.9398, 0.768, 0.785], ["Sc", 0.6852, 0.4875, 0.7622], ["O", 0.7837, 0.8335, 0.5814], ["O", 0.262, 0.1254, 0.8024], ["Si", 0.5815, 0.5546, 0.9197], ["O", 0.3877, 0.7829, 0.763], ["O", 0.1877, 0.4655, 0.9399], ["O", 0.5918, 0.2038, 0.9689], ["O", 0.5004, 0.0806, 0.8003], ["O", 0.709, 0.2986, 0.5789], ["O", 0.0456, 0.2731, 0.5639], ["Si", 0.4476, 0.8892, 0.9412], ["O", 0.7706, 0.0647, 0.5889], ["Si", 0.2497, 0.2737, 0.6394], ["O", 0.4434, 0.6023, 0.9291], ["Si", 0.3672, 0.6823, 0.8967], ["O", 0.3756, 0.8811, 0.9853], ["O", 0.3784, 0.8126, 0.5446], ["O", 0.8875, 0.3779, 0.4547], ["O", 0.5003, 0.0385, 0.4897], ["O", 0.3789, 0.577, 0.5465], ["O", 0.9677, 0.0536, 0.8297], ["O", 0.1986, 0.9181, 0.6292], ["Si", 0.688, 0.071, 0.6826], ["O", 0.8697, 0.3887, 0.9714], ["O", 0.1491, 0.3714, 0.6443], ["Sc", 0.7573, 0.3133, 0.6745], ["O", 0.6151, 0.1588, 0.8898], ["O", 0.8122, 0.9842, 0.8741], ["O", 0.9243, 0.1165, 0.5268], ["Sc", 0.889, 0.9088, 0.6295], ["O", 0.7013, 0.009, 0.9467], ["O", 0.311, 0.4094, 0.868], ["O", 0.6756, 0.8924, 0.8005], ["O", 0.3675, 0.8223, 0.9079], ["O", 0.4184, 0.2302, 0.749], ["O", 0.6202, 0.0634, 0.726], ["Si", 0.4808, 0.4854, 0.5309], ["Sc", 0.5827, 0.8108, 0.6565], ["O", 0.6283, 0.1728, 0.6529], ["O", 0.1718, 0.8964, 0.7757], ["Sc", 0.6145, 0.7347, 0.8413], ["O", 0.3785, 0.3599, 0.9763], ["O", 0.328, 0.5161, 0.7958], ["O", 0.2271, 0.8497, 0.7056], ["Sc", 0.1049, 0.1544, 0.5207], ["Sc", 0.4292, 0.9767, 0.5365], ["O", 0.8079, 0.7575, 0.8542], ["O", 0.0242, 0.6381, 0.7327], ["O", 0.6006, 0.5105, 0.5573], ["Si", 0.5954, 0.104, 0.9354], ["O", 0.643, 0.6422, 0.4517], ["Si", 0.9169, 0.0873, 0.8748], ["Sc", 0.9367, 0.369, 0.9102], ["Si", 0.3591, 0.2515, 0.5524], ["O", 0.694, 0.6798, 0.6434], ["O", 0.9694, 0.9029, 0.6832], ["O", 0.5838, 0.8091, 0.7136], ["O", 0.0677, 0.5912, 0.454], ["O", 0.7171, 0.1675, 0.8164], ["O", 0.5723, 0.445, 0.887], ["O", 0.8157, 0.5139, 0.5807], ["Sc", 0.8955, 0.2036, 0.5846], ["O", 0.0985, 0.1568, 0.7366], ["O", 0.4827, 0.4818, 0.4829], ["Si", 0.3022, 0.6974, 0.5406], ["Sc", 0.1307, 0.416, 0.5774], ["O", 0.2243, 0.353, 0.729], ["O", 0.4731, 0.0262, 0.9321], ["O", 0.9855, 0.672, 0.5253], ["Si", 0.3608, 0.3342, 0.7179], ["Si", 0.6951, 0.4426, 0.5863], ["O", 0.8633, 0.2174, 0.8842], ["O", 0.9962, 0.5688, 0.9043], ["Sc", 0.4303, 0.6018, 0.7558], ["O", 0.2275, 0.2258, 0.9142], ["O", 0.1765, 0.0526, 0.9647], ["Si", 0.1216, 0.5979, 0.9261], ["O", 0.0377, 0.577, 0.8155], ["Sc", 0.8847, 0.592, 0.8556], ["O", 0.403, 0.8132, 0.6514], ["Sc", 0.5534, 0.9161, 0.7548], ["Si", 0.106, 0.6814, 0.6117], ["Si", 0.2904, 0.8774, 0.7495], ["O", 0.4395, 0.6611, 0.8548], ["O", 0.7089, 0.9476, 0.6586], ["O", 0.3692, 0.9994, 0.7447], ["O", 0.7572, 0.1561, 0.4717], ["O", 0.9899, 0.7669, 0.609], ["Si", 0.9606, 0.6255, 0.7762], ["O", 0.1343, 0.4921, 0.5253], ["Si", 0.8357, 0.0557, 0.493], ["Sc", 0.6184, 0.2191, 0.7707], ["O", 0.5803, 0.9666, 0.5744], ["Sc", 0.97, 0.0693, 0.7055], ["O", 0.5674, 0.5969, 0.7948], ["O", 0.0351, 0.0689, 0.9029], ["O", 0.0903, 0.3282, 0.7912], ["O", 0.6535, 0.448, 0.6362], ["Sc", 0.7295, 0.8388, 0.9135], ["O", 0.7008, 0.328, 0.7327], ["O", 0.5954, 0.3661, 0.8084], ["O", 0.433, 0.4524, 0.7232], ["Sc", 0.4631, 0.4777, 0.8367], ["O", 0.2204, 0.6934, 0.4973], ["O", 0.8978, 0.3052, 0.6365], ["O", 0.3568, 0.8743, 0.4583], ["O", 0.0456, 0.5511, 0.6113], ["Sc", 0.9894, 0.4374, 0.663], ["O", 0.2867, 0.3087, 0.5921], ["O", 0.8177, 0.438, 0.8708], ["Sc", 0.0352, 0.8223, 0.7336], ["Si", 0.3781, 0.114, 0.7767], ["O", 0.8342, 0.5615, 0.7861], ["O", 0.0324, 0.2454, 0.9509], ["Si", 0.7188, 0.9493, 0.5632], ["O", 0.226, 0.647, 0.8956], ["O", 0.2679, 0.2301, 0.5164], ["Sc", 0.6302, 0.0333, 0.8446], ["Si", 0.2162, 0.363, 0.9011], ["O", 0.3592, 0.2826, 0.671], ["O", 0.8257, 0.4973, 0.6794], ["Si", 0.0936, 0.6088, 0.5013], ["Sc", 0.605, 0.1548, 0.5923], ["O", 0.115, 0.1277, 0.4561], ["Si", 0.1438, 0.0377, 0.6098], ["O", 0.6592, 0.6584, 0.8964]]}, "definitions": "The barrier for holes is the channel's valence edge less the insulator's, and that for electrons is the insulator's conduction edge less the channel's. By our own rule, the glass's valence edge passes over one filled level for every 20 anions, which in oxides usually puts it 0.2 to 0.7 eV under the highest, and with nitrogen can put it further. Its conduction edge passes over up to as many empty levels that are spread over fewer than ten atoms.", "run_times": ["r²SCAN and HSE06 on the channel's crystal in our DFT code (8 atoms): 46 s on 16 vCPUs (Intel Xeon).", "melt, quench and vibrations of the glass with PET-MAD, 6 runs (110 atoms): 1,724 to 2,504 s each on 4 vCPUs (AMD EPYC).", "r²SCAN relaxation of the glass in our DFT code, 6 runs (110 atoms): 144 to 370 s each on 16 vCPUs (AMD EPYC, Intel Xeon).", "levels of the glass in our DFT code, once with HSE06 and twice with dielectric-dependent PBE0, 6 runs (110 atoms): 204 to 1,012 s each on 16 vCPUs (AMD EPYC).", "melt and quench of the insulator on the channel with PET-MAD, 10 runs (243 atoms): 618 to 1,673 s each on 16 vCPUs (AMD EPYC, Intel Xeon).", "r²SCAN relaxation of the stack in our DFT code, 10 runs (243 atoms): 191 to 976 s each on 16 vCPUs (AMD EPYC, Intel Xeon)."]}